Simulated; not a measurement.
{"formula": "Ba2Fe3HP6O22", "space_group": "P-1", "property": "altermagnetism and spin splitting", "method": {"name": "r²SCAN+U (U = 2.5 eV on Fe)", "program": "dft", "known_error": "Its classing of a given order agreed with a second analysis for all 137 antiferromagnets in our tests, so it is as sure as the calculated order and structure."}, "notes": ["The remaining notes are on the crystal's structure and ground state.", "In our tests on oxides, the gap in r²SCAN with a U missed measured ones by 0.5 eV on average, and was about as often too wide as too narrow.", "r²SCAN+U can choose the wrong magnetic order, or give one to a crystal that really has none."], "structure": {"cell": {"a": 4.866, "b": 7.919, "c": 11.316, "alpha": 89.01, "beta": 89.5, "gamma": 87.13}, "sites": [["Ba", "2i", 0.2665, 0.9962, 0.3245], ["Fe", "1a", 0, 0, 0], ["Fe", "2i", 0.276, 0.5065, 0.2949], ["H", "1h", 0.5, 0.5, 0.5], ["P", "2i", 0.1839, 0.7033, 0.5506], ["P", "2i", 0.238, 0.3018, 0.8439], ["P", "2i", 0.4759, 0.2416, 0.0766], ["O", "2i", 0.0235, 0.4368, 0.8098], ["O", "2i", 0.0801, 0.32, 0.3777], ["O", "2i", 0.1301, 0.1232, 0.8491], ["O", "2i", 0.1406, 0.6794, 0.417], ["O", "2i", 0.2287, 0.7967, 0.9589], ["O", "2i", 0.2732, 0.8831, 0.5702], ["O", "2i", 0.3118, 0.0822, 0.0927], ["O", "2i", 0.3272, 0.3524, 0.9741], ["O", "2i", 0.4067, 0.5631, 0.5871], ["O", "2i", 0.4552, 0.3418, 0.1889], ["O", "2i", 0.4944, 0.3007, 0.7651]], "relaxed_in": "r²SCAN+U (U = 2.5 eV on Fe)", "starting_structure": "a calculated one from the Materials Project"}, "values": {"is_altermagnet": false, "largest_spin_moment_within_a_sphere_μB": 4.06}, "ground_state": {"method": "r²SCAN+U", "program": "dft", "energy_above_hull_meV_per_atom": 0, "magnetic_order": "antiferromagnetic"}, "notes_on_the_results": {"notes": ["In the calculated order, spins are parallel out to 4.87 Å, and opposed in all of the Fe2–Fe2 pairs at 5.14 Å and in all of the Fe1–Fe2 pairs at 5.23 Å. An element's sites are numbered as they come in the structure. The real crystal's pattern can be another.", "It isn't an altermagnet, since a translation takes one spin's atoms to the other's, which makes the two spins' bands the same at every k-point. None of the orders that were searched is one."]}}